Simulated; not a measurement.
{"material": "amorphous Ni₇₀Ca₁₅Si₁₅", "family": "amorphous metals", "design": {"base": "Ni", "second": "Si", "second_percent": 15, "third": "Ca", "third_percent": 15, "fourth": null, "fourth_percent": 0}, "nominal_atomic_percent": {"Ca": 15.0, "Ni": 70.0, "Si": 15.0}, "method": "One cell of this glass, which learned potentials quenched from the melt and DFT then relaxed. One cell's values scatter about the glass's. So fast a quench leaves more disorder than a real glass has, and the composition may really crystallise or unmix. VASP then calculated the cells in r²SCAN at one k-point, without spin. A cell counts as relaxed if no force is over 0.15 eV/Å. For the moduli, our DFT code relaxed the atoms of this cell further, to a tolerance of 0.01 eV/Å, in r²SCAN at one k-point, at VASP's volume and with spin treated as in VASP. No atom moved by more than 0.03 Å. Our DFT code then relaxed the atoms again under each of six strains, at ±1%. A cell gives no moduli if an atom then moves by over 0.15 Å. One k-point is coarse for a metal, so a finer mesh could move the moduli either way. The moduli are Voigt's averages, an upper bound. Neighbours are counted within the mean of their solid-angle shells, and their means are over the atoms. The mean bond length averages each kind of bond's median. The formation energy is from the elements' crystals and molecules, whose runs had their own cutoff and k-meshes, with no correction.", "check_against_measurements": {"summary": "Against measurements on amorphous metals, this method's mean error, and its root-mean-square error in a change, were: density 3% high and 9% (31 cases); Young's modulus 9% low and 17% (58 cases, and 2 with no value). Over amorphous materials of all sorts, they were 1% high and 2% for 50 bond lengths, and 1% high and 13% for 53 coordination numbers. No formation energy or thermal conductivity was compared. Magnetisations were compared almost only for alloys rich in Fe, Co and Ni. The spins start parallel, so a dilute alloy can keep a moment here and really be no ferromagnet, as Co₄₅Y₅₅ did, with 0.12 T. Moduli for which DFT relaxed the atoms under strain, as here, weren't compared with measurements. In those that were, a learned potential proposed how the atoms shift, which relaxes them less fully, and so gives stiffer values. So this record's method is probably further below measured moduli, on average, than that comparison shows.", "properties": {"density": {"bar": "missed, with an error in a change of 9%, against a bar of 5.5% and 80% for predicting no change", "least_change_taken_as_resolved": "10%"}, "Young's modulus": {"bar": "unchecked", "least_change_taken_as_resolved": "22%"}}}, "atoms_in_the_cell": {"Ca": 15, "Ni": 70, "Si": 15}, "density_g_per_cm3": 6.197, "youngs_modulus_gpa": 94.612, "mean_coordination": 11.68, "mean_bond_length_angstrom": 2.646, "formation_energy_ev_per_atom": -0.203, "bulk_modulus_gpa": 111.724, "shear_modulus_gpa": 34.813, "failures": [], "structure_from_the_learned_potential": {"cubic_cell_side_angstrom": 11.111, "positions_angstrom": {"Ca": [[1.523, 6.103, 4.841], [6.976, 3.614, 10.712], [7.595, 9.228, 3.552], [5.437, 3.425, 2.858], [9.827, 8.865, 0.475], [1.887, 9.021, 10.032], [5.276, 0.658, 7.082], [8.14, 1.408, 2.206], [7.876, 7.489, 6.632], [10.984, 6.656, 7.927], [0.508, 0.46, 2.043], [9.844, 6.456, 2.662], [10.406, 3.087, 5.033], [11.02, 0.732, 9.582], [3.542, 4.092, 0.037]], "Ni": [[2.339, 9.191, 1.492], [9.482, 4.721, 9.504], [1.8, 1.69, 4.216], [4.184, 9.266, 8.147], [3.079, 3.694, 4.38], [0.764, 4.819, 1.118], [9.839, 0.943, 6.995], [8.982, 0.45, 4.722], [2.516, 10.997, 5.833], [6.443, 3.142, 8.017], [9.191, 9.604, 8.28], [3.124, 1.563, 2.109], [3.436, 8.663, 5.402], [4.865, 9.005, 2.068], [6.361, 0.79, 10.024], [10.653, 6.24, 10.901], [8.562, 4.307, 7.216], [3.829, 10.698, 0.826], [7.741, 10.509, 6.388], [5.599, 7.342, 8.268], [3.6, 7.229, 0.742], [4.425, 5.683, 4.167], [0.208, 0.275, 5.121], [5.343, 0.342, 2.575], [2.516, 5.03, 8.519], [4.13, 1.252, 4.41], [7.772, 10.008, 10.403], [10.157, 7.673, 5.053], [0.403, 10.296, 7.423], [10.235, 9.747, 3.726], [5.739, 9.133, 6.213], [1.228, 2.586, 0.429], [5.004, 1.604, 0.591], [10.087, 2.865, 10.909], [4.439, 2.021, 9.394], [3.706, 5.0, 6.335], [6.612, 9.614, 8.383], [6.197, 5.188, 6.645], [1.812, 6.192, 10.478], [10.571, 3.179, 2.216], [2.693, 1.095, 10.669], [2.609, 0.257, 8.29], [2.066, 2.621, 8.787], [2.829, 5.389, 2.415], [8.341, 6.389, 10.893], [5.082, 5.074, 8.812], [1.581, 3.872, 6.671], [8.735, 2.555, 8.774], [9.086, 5.565, 5.205], [6.845, 5.823, 4.133], [7.219, 5.714, 1.744], [3.09, 7.692, 3.155], [9.205, 4.576, 0.959], [7.967, 0.48, 8.439], [6.545, 0.845, 4.641], [5.109, 8.788, 10.427], [1.266, 7.09, 1.482], [5.799, 6.36, 10.824], [8.404, 4.168, 3.176], [6.936, 8.128, 0.901], [2.79, 10.397, 3.504], [0.991, 9.072, 5.255], [5.284, 3.099, 5.634], [3.085, 7.11, 7.506], [5.372, 7.882, 4.13], [7.409, 5.715, 8.796], [8.638, 1.07, 10.649], [3.063, 2.17, 6.288], [10.808, 3.243, 7.993], [7.799, 1.96, 6.395]], "Si": [[7.424, 3.841, 5.229], [7.349, 7.91, 9.67], [1.002, 1.495, 6.957], [3.832, 6.784, 9.641], [4.88, 6.954, 6.084], [4.894, 10.175, 4.372], [0.914, 8.638, 3.068], [5.268, 6.672, 2.176], [9.847, 9.729, 6.033], [2.207, 9.149, 7.183], [0.68, 4.227, 9.855], [4.114, 3.407, 7.771], [6.188, 10.408, 0.78], [4.355, 10.838, 9.742], [1.726, 3.351, 2.595]]}}, "structure_relaxed_by_dft": {"cubic_cell_side_angstrom": 11.119, "positions_angstrom": {"Ca": [[1.538, 6.163, 4.978], [6.944, 3.633, 10.718], [7.603, 9.205, 3.478], [5.407, 3.444, 2.876], [9.874, 8.834, 0.472], [1.937, 9.033, 10.008], [5.277, 0.672, 7.078], [8.149, 1.444, 2.212], [7.856, 7.498, 6.561], [10.909, 6.758, 7.988], [0.44, 0.485, 2.054], [9.937, 6.428, 2.714], [10.445, 3.088, 5.03], [11.013, 0.685, 9.619], [3.547, 4.131, 0.044]], "Ni": [[2.301, 9.23, 1.47], [9.479, 4.736, 9.512], [1.847, 1.64, 4.177], [4.194, 9.286, 8.13], [3.002, 3.728, 4.423], [0.832, 4.826, 1.095], [9.831, 0.902, 6.995], [8.981, 0.401, 4.729], [2.528, 10.996, 5.791], [6.435, 3.149, 8.033], [9.126, 9.524, 8.301], [3.104, 1.521, 2.056], [3.432, 8.664, 5.404], [4.884, 9.006, 2.065], [6.38, 0.807, 10.047], [10.658, 6.207, 10.937], [8.6, 4.303, 7.239], [3.859, 10.659, 0.781], [7.742, 10.511, 6.409], [5.634, 7.369, 8.26], [3.612, 7.25, 0.733], [4.348, 5.719, 4.155], [0.212, 0.284, 5.147], [5.354, 0.315, 2.577], [2.515, 5.068, 8.543], [4.161, 1.256, 4.403], [7.808, 10.051, 10.398], [10.176, 7.646, 5.127], [0.394, 10.29, 7.459], [10.245, 9.719, 3.758], [5.733, 9.129, 6.22], [1.259, 2.588, 0.425], [4.998, 1.583, 0.602], [10.13, 2.904, 10.887], [4.453, 2.027, 9.434], [3.766, 4.985, 6.344], [6.593, 9.645, 8.392], [6.259, 5.167, 6.651], [1.801, 6.258, 10.471], [10.558, 3.257, 2.192], [2.691, 1.048, 10.664], [2.607, 0.255, 8.262], [2.039, 2.609, 8.85], [2.77, 5.383, 2.456], [8.349, 6.409, 10.88], [5.054, 5.11, 8.761], [1.587, 3.857, 6.756], [8.702, 2.553, 8.79], [9.077, 5.538, 5.226], [6.779, 5.795, 4.16], [7.26, 5.809, 1.76], [3.105, 7.708, 3.126], [9.128, 4.573, 0.963], [7.981, 0.472, 8.465], [6.566, 0.804, 4.634], [5.13, 8.798, 10.399], [1.277, 7.108, 1.495], [5.798, 6.372, 10.805], [8.411, 4.217, 3.19], [6.94, 8.142, 0.829], [2.848, 10.41, 3.455], [0.947, 9.049, 5.304], [5.288, 3.086, 5.653], [3.136, 7.129, 7.508], [5.374, 7.893, 4.134], [7.408, 5.735, 8.783], [8.665, 1.103, 10.678], [3.041, 2.159, 6.254], [10.801, 3.219, 8.046], [7.804, 1.954, 6.397]], "Si": [[7.443, 3.824, 5.229], [7.459, 7.95, 9.6], [0.986, 1.485, 7.003], [3.851, 6.795, 9.644], [4.915, 6.928, 6.071], [4.915, 10.174, 4.387], [0.967, 8.683, 3.107], [5.269, 6.676, 2.181], [9.852, 9.733, 6.071], [2.216, 9.172, 7.172], [0.692, 4.28, 9.847], [4.07, 3.384, 7.804], [6.206, 10.418, 0.768], [4.388, 10.852, 9.715], [1.714, 3.32, 2.607]]}}, "run_times": ["tight r²SCAN relaxation in our DFT code, 6 runs (100 atoms): 22 to 45 s each on 16 vCPUs (AMD EPYC).", "r²SCAN relaxations in our DFT code at a strain of each sign, 29 runs (100 atoms): 46 to 110 s each on 16 vCPUs (AMD EPYC, Intel Xeon)."]}